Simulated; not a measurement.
{"formula": "CsK2MoS4", "space_group": "Fmm2", "property": "refractive index and optical absorption", "method": {"name": "r²SCAN+rVV10 by independent particles, moved to HSE06's gap, without excitons, local fields, phonons or spin–orbit coupling", "program": "dft", "known_error": "We have no test on magnets, and in our tests on 54 other crystals with direct gaps over 1.2 eV, it missed the refractive index measured below the gap by 3% on average."}, "notes": ["The onsets share the error of HSE06's gap. In our one test on a magnet of a 4d or 5d metal HSE06's gap was about 2 eV wider than the measured one, and in 44 magnetic insulators of 3d metals it missed by 0.7 eV on average.", "The remaining notes are on the crystal's structure and ground state.", "r²SCAN+rVV10 can choose the wrong magnetic order, or give one to a crystal that really has none."], "caution": "Some of these results are doubtful; see the notes after them.", "values": {"refractive_index_at_long_wavelengths": 2.43, "electronic_permittivity": 5.92, "refractive_index_at_589_nm": 2.32, "refractive_index_at_589_nm_by_polarisation": {"along a": 2.26, "along b": 2.32, "along c": 2.39}, "birefringence_at_long_wavelengths": 0.391, "birefringence_at_589_nm": 0.738, "abbe_number": null, "onset_of_direct_absorption_at_1_per_μm_eV": 1.14, "onset_above_band_gap_eV": 0.18, "onset_of_direct_absorption_at_10_per_μm_eV": 1.17, "direct_absorption_at_589_nm_per_μm": 5.3, "efficiency_of_an_ideal_solar_cell_0.5_μm_thick_by_direct_absorption_percent": 18.8}, "structure": {"cell": {"a": 9.982, "b": 11.701, "c": 8.349}, "sites": [["Cs", "4a", 0, 0, 0], ["K", "8b", 0.25, 0.25, 0.1024], ["Mo", "4a", 0, 0, 0.4986], ["S", "8c", 0, 0.1659, 0.3586], ["S", "8d", 0.1782, 0, 0.6587]], "relaxed_in": "r²SCAN+rVV10", "starting_structure": "a calculated one from the Alexandria database"}, "ground_state": {"method": "r²SCAN+rVV10", "program": "dft", "energy_above_hull_meV_per_atom": 42, "magnetic_order": "antiferromagnetic"}, "notes_on_the_results": {"notes": ["Every transition is moved up by 0.90 eV, which makes the least direct gap 1.10 eV, as in HSE06. The band gap in HSE06 is 0.96 eV, and without phonons nothing is absorbed between the two.", "The transition across r²SCAN+rVV10's least direct gap is forbidden or nearly so: its Kane energy 2|p|²/m is under 0.01 eV. The first transition at that point whose mean Kane energy is 1 eV or more lies 3.03 eV higher. But absorption is strong just above that gap, so the transition across the least direct gap doesn't describe the edge.", "The polarisations' onsets lie close together: their spread, from where one reaches 1 per μm to where all do, is 0.04 eV.", "Up to 8 eV, the mean ε₂, smoothed by 0.1 eV, has 7 peaks, of which the lowest in energy and the most prominent are 9.3 at 1.2 eV, 5.4 at 4.9 eV, 5.4 at 5.6 eV and 6.2 at 6.6 eV.", "Light of 589 nm lies above the direct gap, so the index there is the real part of a complex one, which we haven't tested and which can change fast with the wavelength. The mean index rises by 0.1178 from 656 to 486 nm, for an Abbe number of 11.3, which doesn't count, since the crystal absorbs at or near those wavelengths.", "Sunlight (AM1.5G) offers 50.5 mA/cm² above the band gap of 0.96 eV, of which a film 500 nm thick on a mirror, with no reflection at its front, absorbs 31.1 by direct transitions. With only the radiative loss of a perfect absorber with that gap, a film's efficiency would be 18.8%. That is as uncertain as the absorption near the edge.", "The shift exceeds the gap that it corrects, so the strength of the absorption near the edge is uncertain. Where that absorption is strong, the index is uncertain too, even at long wavelengths. In a magnet one shift for all transitions is crude, and those within an ion's own shell, which colour many such crystals, are missing. Its magnetic order, with its orbitals, has less symmetry than the given structure, and so adds to any difference between polarisations. Domains, or warmth, would average that part out.", "The order of its spins splits polarisations that the given structure makes alike, so the spread of the onsets is unsure, and the birefringence may owe something to that order.", "HSE06 can hold up moments and open a false gap in a compound of a 4d or 5d metal that is really a metal, as many ruthenates and molybdates are.", "The remaining notes are on the crystal's structure and ground state.", "In its magnetic order, a distortion strains the crystal by up to 0.3% and shifts atoms by up to 0.07 Å, which is averaged out in the structure that is given.", "Calculated moments can open a gap as narrow as this crystal's in one that is really a metal, as r²SCAN's do in TaSe₂, though a real gap may also be wider."]}, "run_times": {"this_property": ["HSE06 single point with band energies, 2 runs (32 atoms, 6 k-points, bands at 6 k-points, spin-polarised): 2.1 to 4.8 min each on 32 vCPUs (Intel Xeon).", "PBEsol+U single point, 2 runs (32 atoms, 4 k-points, spin-polarised): 31 to 40 s each on 4 vCPUs (Intel Xeon).", "PBEsol+U search for the lowest filling of the orbitals (32 atoms, 4 k-points, spin-polarised, light settings): 5.7 min on 4 vCPUs (Intel Xeon).", "r²SCAN+rVV10 single point with independent-particle optics (32 atoms, 128 k-points, 320 bands, k·p interpolation between the k-points, spin-polarised): 13 min on 32 vCPUs (Intel Xeon).", "r²SCAN+rVV10 single point with independent-particle optics (32 atoms, 128 k-points, 1 k-point for the optics, 62 empty bands, spin-polarised): 14 min on 16 vCPUs (Intel Xeon).", "Together these used 15 vCPU-hours."]}}